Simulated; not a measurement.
{"formula": "V2Ni9As", "space_group": "P4/mmm", "property": "orbital make-up of the electronic states", "method": {"name": "r²SCAN, with Löwdin's projections of the states", "program": "our DFT code", "known_error": "In our tests on 61 crystals, our DFT code and VASP agreed within 0.05 eV on a centre and 1 point on a share nine times in ten, but another choice of orbitals often changes a share by 10 to 60% of itself, and typically moves a centre by 0.1 eV, or by 0.3 for an early metal's d and 0.7 for a metal's p."}, "notes": ["Our DFT code projects the states on free atoms' orbitals, made orthogonal by Löwdin's method, and our own script averages over energy, so counts and shares are approximate.", "A shell's centre is the mean energy of the middle 80% of its filled states, over all its element's atoms, and its marks are the means around their 10% and 90% points. Its count includes its share of the bonds, so a formally empty shell has one too.", "Energies are from the Fermi level, and states are counted down to −12 eV, or −17 for V 3d, As 4s and As 4p. A shell may have gaps between its marks, so its centre is a mean and needn't be a level. Weight in a distant band can pull a mark far out, and the centre too.", "Densities of states are of both spins, and are converged to about 5%, except beside narrow peaks and in dips. Those at the Fermi level are averaged over about 0.1 eV, so beside a steep edge they take in its tail.", "The rest of the states lies in shells that aren't named, such as most elements' outer s, or in no orbital, as between the atoms. Most metals' empty p shells aren't projected on, so their neighbours' counts and shares take in part of that weight.", "The remaining notes are on the crystal's structure and ground state.", "r²SCAN can give a metal moments that are too large, or that the real one lacks, and can choose the wrong order."], "caution": "The crystal's structure or ground state is in some doubt; see the notes after the results.", "structure": {"cell": {"a": 3.521, "c": 10.678}, "sites": [["V", "2g", 0, 0, 0.3327], ["Ni", "1c", 0.5, 0.5, 0], ["Ni", "2e", 0, 0.5, 0.5], ["Ni", "2h", 0.5, 0.5, 0.3364], ["Ni", "4i", 0, 0.5, 0.1732], ["As", "1a", 0, 0, 0]], "relaxed_in": "r²SCAN", "starting_structure": "a calculated one from the Alexandria database"}, "values": {"filled_shells": {"V 3d": {"electrons_per_atom": 3.9, "centre_eV": -2.98, "lower_mark_eV": -5.0, "upper_mark_eV": -0.7}, "Ni 3d": {"electrons_per_atom": 8.8, "centre_eV": -2.45, "lower_mark_eV": -4.3, "upper_mark_eV": -0.9}, "As 4s": {"electrons_per_atom": 1.7, "centre_eV": -12.69, "lower_mark_eV": -14.0, "upper_mark_eV": -5.9}, "As 4p": {"electrons_per_atom": 3.9, "centre_eV": -5.57, "lower_mark_eV": -7.8, "upper_mark_eV": -1.6}}, "states_at_the_fermi_level_per_eV_per_atom": 0.8, "mean_states_per_eV_per_atom_in_ranges_from_the_fermi_level": {"−1.5 to 0 eV": 1.14, "−0.3 to 0 eV": 0.61, "0 to 0.3 eV": 1.09, "0 to 1.5 eV": 1.01}, "shares_at_the_fermi_level_percent": {"Ni 3d": 53, "V 3d": 35, "As 4p": 6, "the rest": 6}, "states_at_the_fermi_level_per_eV_per_atom_of_its_element": {"V 3d": 1.68, "Ni 3d": 0.56, "As 4s": 0.034, "As 4p": 0.58}}, "ground_state": {"method": "r²SCAN", "program": "our DFT code", "energy_above_hull_meV_per_atom": 52, "magnetic_order": "ferromagnetic", "kind_of_order_is_decided_in_this_method": false}, "notes_on_the_results": {"notes": ["Within 1.5 eV of the Fermi level the density of states, per eV and atom and averaged over about 0.1 eV, is highest (2.36) at the lower end of that range. Within 1.5 eV of the Fermi level it is lowest (0.47) at the upper end of that range.", "The remaining notes are on the crystal's structure and ground state.", "The magnetic order is undecided, since the lowest states are too close to rank with confidence."]}, "run_times": {"this_property": ["Our DFT code, r²SCAN single point with density of states (12 atoms, 400 k-points, 2,166-point k-mesh for the density of states, spin-polarised): 49 s on 16 vCPUs (AMD EPYC)."]}}